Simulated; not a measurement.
{"formula": "V8Ge2C3N3", "space_group": "P-3m1", "property": "relaxed structure and formation energy", "method": {"name": "r²SCAN", "program": "dft", "known_error": "On magnetic metals in our tests, it missed measured formation enthalpies by 0.08 eV per atom and volumes by 2% on average. Its competing phases and elements may have used any of our builds. Put on one zero, their energies agreed within 0.13 meV per atom in nine of ten, but about one magnetic run in fifty ended in another state."}, "notes": ["A learned potential took the relaxation's first steps, and DFT finished it. No distortion of lower symmetry was looked for, except any that an order of spins or orbitals brings, so the crystal may be unstable against one.", "The hull is built from a list of measured and predicted phases of these elements, in the same method. Most of those were relaxed by a learned potential and then loosely by DFT, which in a few left the potential's cell as it was.", "In our tests the cohesive energies of 22 transition metals missed by 0.4 eV per atom on average, and a compound carries its elements' errors in proportion.", "The states at the Fermi level are averaged over about 0.1 eV.", "A label such as V1 counts that element's sites, in the structure's order.", "Our list of phases has no other structure of this formula, so none was compared.", "r²SCAN can give a metal moments that are too large, or that the real one lacks, and can choose the wrong order."], "structure": {"cell": {"a": 2.95, "c": 22.123}, "sites": [["V", "2c", 0, 0, 0.1568], ["V", "2c", 0, 0, 0.3417], ["V", "2d", "1/3", "2/3", 0.0552], ["V", "2d", "1/3", "2/3", 0.4466], ["Ge", "2d", "1/3", "2/3", 0.2488], ["C", "1a", 0, 0, 0], ["C", "2d", "1/3", "2/3", 0.8906], ["N", "1b", 0, 0, 0.5], ["N", "2d", "1/3", "2/3", 0.6086]], "relaxed_in": "r²SCAN", "before_relaxation": {"source": "a calculated one from the Open Quantum Materials Database", "space_group": "P-3m1", "cell": {"a": 2.951, "c": 21.885}, "sites": [["V", "2c", 0, 0, 0.1583], ["V", "2c", 0, 0, 0.3467], ["V", "2d", "1/3", "2/3", 0.0558], ["V", "2d", "1/3", "2/3", 0.4433], ["Ge", "2d", "1/3", "2/3", 0.252], ["C", "1a", 0, 0, 0], ["C", "2d", "1/3", "2/3", 0.8896], ["N", "1b", 0, 0, 0.5], ["N", "2d", "1/3", "2/3", 0.6087]]}}, "values": {"formation_energy_eV_per_atom": -0.777, "energy_above_hull_meV_per_atom": 80, "cohesive_energy_eV_per_atom": 5.92, "band_gap_eV": 0.0, "states_at_fermi_level_per_eV_per_atom": 0.51, "unenhanced_sommerfeld_coefficient_mJ_per_K2_per_mol_of_atoms": 1.2, "density_g_per_cm3": 6.28, "volume_Å3_per_atom": 10.42, "magnetic_order": "antiferromagnetic", "kind_of_order_is_decided_in_this_method": true, "net_moment_μB_per_formula_unit": 0.0, "dimensions_of_bonding": 3, "is_polar": false, "nearest_neighbours_Å": {"V–C": 2.0, "V–N": 2.03, "V–Ge": 2.66}, "neighbours": {"V1": "3 C at 2.00 Å, 3 Ge at 2.66 Å and 9 V (3 at 2.82 and 6 at 2.95 Å)", "V2": "3 N at 2.03 Å, 3 Ge at 2.67 Å and 9 V (3 at 2.88 and 6 at 2.95 Å)", "V3": "6 C (3 at 2.08 and 3 at 2.10 Å) and 12 V (3 at 2.82, 6 at 2.95 and 3 at 2.98 Å) [VC₆ octahedron]", "V4": "6 N (3 at 2.07 and 3 at 2.10 Å) and 12 V (3 at 2.88, 3 at 2.91 and 6 at 2.95 Å) [VN₆ octahedron]", "Ge": "6 V (3 at 2.66 and 3 at 2.67 Å) and 6 Ge at 2.95 Å [anticuboctahedron]", "C1": "6 V at 2.10 Å", "C2": "6 V (3 at 2.00 and 3 at 2.08 Å)", "N1 and N2": "6 V at 2.03 to 2.10 Å"}, "lowest_mixture_of_other_formulas": [{"formula": "V2GeC", "space_group": "P6_3/mmc", "share_of_atoms": 0.438, "formation_energy_eV_per_atom": -0.536, "structure_is_from": "the Materials Project"}, {"formula": "VN", "space_group": "P-6m2", "share_of_atoms": 0.375, "formation_energy_eV_per_atom": -1.355, "structure_is_from": "the Materials Project"}, {"formula": "V6C5", "space_group": "P3_112", "share_of_atoms": 0.172, "formation_energy_eV_per_atom": -0.662, "structure_is_from": "the Materials Project"}, {"formula": "Ge", "share_of_atoms": 0.016}], "energy_above_that_mixture_meV_per_atom": 80}, "notes_on_the_results": {"notes": ["Through its 0 to 6 C and 0 to 6 N, each V shares edges with 3 to 12 V, and corners with 6 to 9 V (V–C/N–V 93 to 180°). That count leaves out Ge.", "The formation energy is relative to bcc V, diamond Ge, graphite and N₂ molecules.", "In its magnetic order, a distortion strains the crystal by up to 0.9% and shifts atoms by up to 0.02 Å, which is averaged out in the structure that is given. Before that averaging, V4 has 6 N (1 at 2.04, 3 at 2.09 and 2 at 2.10 Å)."]}, "run_times": {"relaxation_and_ground_state": ["The learned potential PET-OMat, first guess at the structure, which DFT may not use (16 atoms): 11 s on 4 vCPUs (Intel Xeon).", "r²SCAN single point (16 atoms, 128 k-points, spin-polarised): 8.5 min on 4 vCPUs (Intel Xeon).", "r²SCAN relaxation, 9 runs (spin-polarised): from 12 s (16 atoms, 338 k-points, 6 steps) to 4.6 min (32 atoms, 450 k-points, 4 steps) on 16 vCPUs, summing to 16 min.", "r²SCAN single point (16 atoms, 288 k-points, light settings): 14 s on 4 vCPUs (Intel Xeon).", "r²SCAN single point, 21 runs (spin-polarised): from 5 s (16 atoms, 288 k-points, light settings) to 2.2 min (32 atoms, 450 k-points) on 16 vCPUs, summing to 9.6 min.", "r²SCAN single point with band energies (32 atoms, 450 k-points, bands at 194 k-points, spin-polarised): 2.4 min on 16 vCPUs (AMD EPYC).", "Together these used 8.1 vCPU-hours."]}}